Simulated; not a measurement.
{"material": "amorphous Ti₅₇Ta₂₃Pb₁₂Si₈ oxide", "nominal_atomic_percent": {"O": 66.61, "Pb": 4.01, "Si": 2.67, "Ta": 7.68, "Ti": 19.03}, "how_its_cells_were_made": "The learned potential PET-MAD-S 1.6 cooled 6 melts of about 102 atoms (starting temperature 3100 to 4000 K) at 69 to 88 K/ps, with its pressure corrected to DFT's, to 45% of their starting temperature, and then to 300 K in a few ps. VASP, in r²SCAN+rVV10 without spin, then relaxed each glass's atoms and volume at 0 K. Springs kept the hot anions from pairing. So fast a quench leaves more disorder than a real glass has, and the composition may really crystallise or unmix.", "cell": "Number 3 of 6. One cell's values scatter about the glass's.", "atoms_in_the_cell": {"O": 68, "Pb": 4, "Si": 3, "Ta": 8, "Ti": 19}, "structure": {"method": "A learned potential's quench, last relaxed in r²SCAN+rVV10 by our DFT code.", "cubic_cell_side_angstrom": 10.914, "positions_angstrom": {"O": [[8.9, 5.34, 4.02], [2.97, 0.22, 1.54], [4.47, 1.83, 6.43], [5.76, 7.72, 0.13], [10.04, 1.95, 0.27], [0.2, 6.73, 1.12], [0.22, 8.54, 10.47], [4.0, 3.86, 10.74], [6.58, 6.98, 2.75], [3.73, 9.99, 6.27], [2.76, 8.38, 4.63], [2.78, 7.48, 9.99], [9.46, 7.35, 2.72], [4.12, 1.35, 9.74], [8.01, 0.68, 1.92], [1.0, 6.47, 3.7], [4.92, 5.83, 8.75], [10.06, 4.18, 6.74], [6.56, 10.75, 7.43], [5.85, 7.66, 7.38], [1.56, 10.9, 10.18], [7.74, 5.31, 8.19], [9.49, 4.02, 9.6], [0.39, 7.67, 5.99], [5.85, 2.95, 8.6], [8.4, 8.35, 5.03], [7.73, 3.52, 6.16], [3.26, 2.96, 2.46], [9.95, 10.61, 9.45], [8.68, 1.76, 8.01], [8.04, 2.72, 3.64], [0.87, 1.48, 2.89], [0.39, 6.32, 8.75], [5.36, 1.64, 1.09], [1.09, 8.94, 2.34], [7.65, 0.05, 4.86], [10.03, 10.25, 4.14], [0.79, 2.95, 8.87], [3.46, 0.39, 4.14], [4.77, 5.17, 1.86], [1.31, 10.5, 5.62], [5.47, 2.15, 3.79], [6.91, 3.77, 0.08], [1.28, 4.42, 2.12], [2.97, 7.44, 7.23], [10.64, 10.49, 1.2], [2.23, 0.83, 7.72], [4.17, 8.35, 2.65], [9.98, 1.82, 5.25], [8.38, 6.56, 10.62], [7.9, 8.85, 8.98], [4.51, 9.29, 8.71], [2.92, 4.56, 4.57], [9.23, 10.06, 6.77], [3.21, 3.29, 8.17], [6.83, 6.17, 5.46], [10.89, 4.04, 4.08], [0.96, 9.27, 8.1], [1.74, 2.13, 5.25], [9.6, 4.54, 1.32], [8.64, 9.16, 0.75], [5.72, 9.06, 5.16], [7.55, 0.37, 10.09], [5.03, 4.38, 6.56], [5.55, 10.7, 2.95], [2.9, 6.54, 1.49], [1.56, 4.89, 10.64], [1.7, 2.32, 0.23]], "Pb": [[9.6, 7.37, 7.55], [4.64, 10.36, 10.8], [1.45, 4.73, 7.22], [5.33, 4.4, 4.11]], "Si": [[8.86, 9.89, 5.19], [0.5, 9.86, 9.53], [4.67, 3.05, 7.48]], "Ta": [[2.21, 7.64, 2.94], [10.47, 5.56, 2.74], [6.18, 5.77, 7.28], [9.05, 0.39, 0.4], [1.76, 8.74, 6.41], [8.24, 10.9, 8.27], [7.04, 1.11, 3.46], [1.8, 3.39, 3.76]], "Ti": [[8.7, 3.63, 7.73], [0.27, 0.73, 4.53], [7.83, 6.9, 4.08], [2.42, 1.81, 9.19], [5.39, 9.44, 7.01], [10.36, 8.47, 1.43], [4.25, 1.28, 2.54], [8.4, 4.73, 10.87], [4.06, 7.47, 8.7], [9.14, 3.47, 4.93], [5.38, 2.79, 10.47], [1.16, 6.72, 10.31], [3.01, 4.58, 1.17], [1.29, 0.75, 1.15], [4.37, 9.62, 4.18], [7.56, 8.13, 10.56], [2.96, 0.85, 6.04], [5.08, 6.97, 1.69], [0.27, 3.43, 10.47]]}}, "density": {"method": "The volume that VASP's r²SCAN+rVV10 gave after the learned potential's quench.", "known_error": "It was 4% from the measured density (root mean square) in 45 oxide glasses and dense films.", "g_per_cm3": 5.57}, "thermal_conductivity": {"method": "Calculated by the harmonic theory of Allen and Feldman, in r²SCAN+rVV10 without spin, by our plane-wave PAW DFT code. That relaxed the cell's atoms again at its volume, to 0.003 eV/Å, and found its force constants by perturbation theory, at 500 eV and Γ. They were interpolated to 4×4×4 wavevectors, with the long-ranged forces of the Born charges. A mode's diffusivity sums its couplings to the others by the heat flux, and we gave that sum's delta function a Gaussian's standard deviation of 1.1 meV, which is four spacings of the lower half of the modes. The modes have Bose–Einstein statistics, and the structure is frozen at every temperature. Anharmonicity, the long free paths of sound waves, any electrons' heat and a film's interfaces are left out.", "known_error": "It usually reads low, and it failed its check on films. For about 55 bulk oxide glasses at room temperature, it gave a median 0.8 of the measured value, and 0.65 to 1.1 for eight in ten. About a quarter of those were measured as diffusivities, which we multiplied by our own heat capacities. For 19 oxide and nitride films the median was 0.8 too, but that range was 0.5 to 1.6, and it predicted the changes between one laboratory's films no better than assuming none. In–Zn and In–Ga–Zn oxides read 0.45 to 0.75, and no oxide of Hf or Zr could be checked. Other temperatures are nearly unchecked, and the cold values can be much lower still, as Si₃N₄'s was at 100 K.", "at_300_k_w_per_m_k": 0.826, "along_x_y_and_z_at_300_k_w_per_m_k": [0.817, 0.831, 0.829], "by_temperature_w_per_m_k": {"100 K": 0.388, "150 K": 0.552, "200 K": 0.672, "250 K": 0.76, "300 K": 0.826, "400 K": 0.911, "500 K": 0.96, "600 K": 0.99}}, "dielectric_response": {"method": "Perturbation theory in r²SCAN+rVV10 by our DFT code, on a shifted 2×2×2 mesh, with the ions' part from the harmonic modes at Γ. One soft mode can dominate that part in a cell.", "known_error": "These weren't themselves checked against measurements. In 356 oxide cells both constants were a median 2% above those of a method in VASP, whose static constant erred by about 25% against measured oxides. That one was 1.6 to 1.8 times too high for five of nine films with much La or Zr, and only 0.4 to 0.6 of the four highest measured constants, those of Nb₂O₅, SrTa₂O₆, LaLuO₃ and a bismuth borate.", "electronic_dielectric_constant": 4.8, "static_dielectric_constant": 23.4, "mean_born_charges_e": {"O": -2.52, "Pb": 3.32, "Si": 3.99, "Ta": 6.15, "Ti": 5.11}}, "run_times": ["r²SCAN+rVV10 relaxation, perturbation theory with a field and Allen–Feldman sums in our DFT code (102 atoms): 709 s on 16 vCPUs (AMD EPYC)."]}